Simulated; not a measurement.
{"material": "amorphous Hf₀.₅Ti₀.₅O₁.₇₁N₀.₁₉ on GaN", "family": "amorphous insulators on GaN and silicon carbide", "design": {"channel": "GaN", "host": "Hf", "guest": "Ti", "share": 0.5, "nitrogen": 0.1}, "what": "one cell of amorphous Hf₀.₅Ti₀.₅O₁.₇₁N₀.₁₉", "formula": "Hf17Ti17N6O59", "method": "Quenched from the melt with the learned potential PET-MAD, which also gave the vibrations, and relaxed with its cell in r²SCAN (our DFT code). The gap with vibrations is from one snapshot, so its difference from the gap at rest is noisy. A gap is at Γ. It passes over one filled level for every 20 anions, and up to as many empty ones that are spread over fewer than ten atoms. The optical permittivity is from r²SCAN in VASP.", "check_against_measurements": {"summary": "Barriers for holes were compared with 18 photoemission values from three groups, mostly of simple oxides on GaN. A change of insulator within one group's values was 0.63 eV off, against 1.03 eV for predicting no change, but among the metal oxides alone it was hardly better than predicting no change. Barriers for electrons failed the same check (1.6 eV off, no better than no change), and oxynitrides, the interface's own dipole and the other properties are unchecked.", "properties": {"barrier for holes": {"bar": "missed, with an error in a change of 0.63 eV, where 0.5 was allowed and predicting no change gives 1.03", "least_change_taken_as_resolved": "0.65 eV"}}, "failed": {"barrier for electrons": "an error in a change of 1.63 eV, against a bar of 0.50 and 1.60 for predicting no change"}}, "known_limit": "Against 12 measured cases on GaN and SiC, ten of this method's conduction edges were within about 0.8 eV, as often high as low. MgO's was about 3 eV too low, and that of an oxide of Al and Ti 1.5 eV too high. So a change in the barrier for electrons between insulators was no better than predicting none.", "caveats": ["By our own rule, a cell is partly crystallised if its cations' strongest Bragg peak is over half a perfect crystal's. Glassy ones have 0.15 to 0.4 of it, and some lie between.", "The hybrid's gaps of these glasses can miss those of real films by about 2 eV either way. Silica's is 9.9 eV against a measured 8.9 (Afanas'ev and Stesmans, 2000), and MgO's barriers on GaN are 2.3 eV for holes and 0.1 for electrons, against a measured 1.2 and 2.8 (Supardan and colleagues, 2019)."], "quench_ps": 14.1, "partly_crystallised": false, "density_g_cm3": 6.365, "optical_permittivity_zz": 4.812, "gap_ev": {"r2scan": 3.136, "hse06": 4.234, "dielectric_dependent_pbe0": 4.62, "dielectric_dependent_pbe0_with_vibrations": 4.22}, "cations": {"Hf": {"anions_around": 6.529, "median_bond_angstrom": 2.12}, "Ti": {"anions_around": 5.471, "median_bond_angstrom": 1.938}}, "largest_force_left_ev_angstrom": 0.021, "structure_from_learned_potential": {"lattice_angstrom": [[10.835, 0.0, 0.0], [0.0, 10.835, 0.0], [0.0, 0.0, 10.835]], "sites_fractional": [["Hf", 0.3281, 0.8733, 0.5748], ["Hf", 0.3131, 0.6649, 0.8292], ["Hf", 0.7892, 0.4428, 0.7498], ["Ti", 0.5535, 0.6958, 0.6837], ["Ti", 0.8763, 0.8246, 0.2842], ["O", 0.3508, 0.352, 0.1849], ["O", 0.9801, 0.5592, 0.0763], ["Hf", 0.7239, 0.0581, 0.3985], ["O", 0.2272, 0.8244, 0.7225], ["O", 0.2793, 0.305, 0.5524], ["O", 0.6591, 0.3103, 0.7979], ["O", 0.7126, 0.7917, 0.6951], ["O", 0.6133, 0.5386, 0.7488], ["Hf", 0.2853, 0.2446, 0.8606], ["O", 0.2556, 0.7927, 0.4367], ["O", 0.2229, 0.7265, 0.1668], ["O", 0.37, 0.2101, 0.3669], ["O", 0.9717, 0.7952, 0.6118], ["Ti", 0.3836, 0.7256, 0.0988], ["O", 0.6913, 0.9089, 0.2907], ["O", 0.9009, 0.2881, 0.6521], ["O", 0.9652, 0.5168, 0.4035], ["Hf", 0.0555, 0.7369, 0.0851], ["O", 0.7968, 0.471, 0.2688], ["Ti", 0.344, 0.159, 0.2013], ["N", 0.3253, 0.4664, 0.7745], ["Ti", 0.9798, 0.4769, 0.227], ["Ti", 0.5206, 0.5037, 0.3414], ["O", 0.1527, 0.4905, 0.2592], ["O", 0.7972, 0.9985, 0.5761], ["O", 0.7272, 0.0171, 0.0429], ["O", 0.8809, 0.8291, 0.1116], ["O", 0.4824, 0.4045, 0.5962], ["O", 0.6125, 0.1379, 0.2646], ["N", 0.3887, 0.5917, 0.9989], ["Ti", 0.0101, 0.4295, 0.5491], ["Ti", 0.9615, 0.2121, 0.787], ["O", 0.361, 0.4936, 0.4054], ["O", 0.826, 0.4974, 0.577], ["O", 0.4305, 0.2301, 0.7343], ["Ti", 0.8751, 0.752, 0.7505], ["O", 0.9404, 0.8701, 0.8536], ["O", 0.8334, 0.1117, 0.8557], ["O", 0.5072, 0.0862, 0.0061], ["Hf", 0.146, 0.9396, 0.8518], ["Hf", 0.4523, 0.2218, 0.5379], ["Ti", 0.4988, 0.3955, 0.77], ["O", 0.2646, 0.1688, 0.0405], ["Ti", 0.0981, 0.2161, 0.0708], ["O", 0.8237, 0.208, 0.3515], ["O", 0.0475, 0.0373, 0.6964], ["Hf", 0.6967, 0.3112, 0.2369], ["O", 0.2997, 0.8284, 0.9535], ["O", 0.5166, 0.8555, 0.5773], ["O", 0.5898, 0.0153, 0.7904], ["O", 0.0887, 0.9076, 0.0244], ["O", 0.9894, 0.32, 0.1825], ["Ti", 0.1611, 0.1541, 0.5771], ["Ti", 0.4376, 0.4415, 0.0738], ["O", 0.7048, 0.2734, 0.0612], ["N", 0.092, 0.0385, 0.4687], ["N", 0.4833, 0.7679, 0.8101], ["O", 0.3997, 0.0079, 0.2167], ["O", 0.2992, 0.0461, 0.8406], ["O", 0.1353, 0.6578, 0.9122], ["Hf", 0.2314, 0.3498, 0.366], ["Ti", 0.7914, 0.5612, 0.421], ["Hf", 0.0045, 0.1456, 0.3319], ["O", 0.5778, 0.3474, 0.3835], ["O", 0.321, 0.0629, 0.572], ["O", 0.5138, 0.8388, 0.0598], ["O", 0.3798, 0.6517, 0.6285], ["O", 0.1419, 0.3507, 0.9646], ["N", 0.8735, 0.5995, 0.8239], ["O", 0.0557, 0.4781, 0.7052], ["O", 0.0212, 0.735, 0.2732], ["O", 0.1733, 0.1915, 0.2448], ["O", 0.0553, 0.115, 0.9285], ["Hf", 0.6628, 0.1661, 0.9241], ["Hf", 0.5826, 0.9824, 0.1585], ["Hf", 0.0349, 0.5003, 0.8879], ["Ti", 0.9701, 0.9543, 0.5623], ["O", 0.4498, 0.3364, 0.9422], ["O", 0.9092, 0.3504, 0.8776], ["O", 0.6173, 0.5895, 0.4403], ["O", 0.5891, 0.0875, 0.5311], ["N", 0.0703, 0.2817, 0.4593], ["O", 0.1713, 0.5134, 0.5029], ["Hf", 0.4462, 0.9362, 0.9043], ["Hf", 0.9075, 0.9945, 0.0033], ["O", 0.4206, 0.6502, 0.2537], ["Hf", 0.2439, 0.6425, 0.3358], ["O", 0.902, 0.974, 0.3673], ["Ti", 0.6424, 0.953, 0.6477], ["Ti", 0.3176, 0.4837, 0.6019], ["O", 0.1409, 0.2381, 0.7395], ["O", 0.9755, 0.0947, 0.1473], ["O", 0.8119, 0.7216, 0.3972], ["O", 0.5749, 0.4623, 0.1746]]}, "structure_after_r2scan": {"lattice_angstrom": [[11.024, 0.301, 0.114], [0.301, 10.537, 0.116], [0.114, 0.116, 10.963]], "sites_fractional": [["Hf", 0.3222, 0.8706, 0.5706], ["Hf", 0.321, 0.6628, 0.8371], ["Hf", 0.7888, 0.4435, 0.7465], ["Ti", 0.5487, 0.6946, 0.6705], ["Ti", 0.8938, 0.8267, 0.2886], ["O", 0.3832, 0.3317, 0.1566], ["O", 0.9815, 0.564, 0.0725], ["Hf", 0.7303, 0.0568, 0.3988], ["O", 0.2292, 0.843, 0.7286], ["O", 0.2756, 0.312, 0.5554], ["O", 0.6629, 0.3085, 0.7926], ["O", 0.701, 0.784, 0.6745], ["O", 0.6125, 0.5328, 0.7295], ["Hf", 0.2947, 0.2527, 0.8647], ["O", 0.2466, 0.7974, 0.4354], ["O", 0.2293, 0.722, 0.1537], ["O", 0.364, 0.2198, 0.3621], ["O", 0.9687, 0.793, 0.6302], ["Ti", 0.397, 0.7152, 0.0991], ["O", 0.7109, 0.9085, 0.2901], ["O", 0.9034, 0.2918, 0.6561], ["O", 0.9603, 0.5107, 0.3951], ["Hf", 0.0681, 0.7318, 0.0742], ["O", 0.7963, 0.4715, 0.2675], ["Ti", 0.3434, 0.1595, 0.1998], ["N", 0.3253, 0.4611, 0.7755], ["Ti", 0.9757, 0.4782, 0.2229], ["Ti", 0.5087, 0.524, 0.351], ["O", 0.1486, 0.4871, 0.25], ["O", 0.7903, 0.9963, 0.5788], ["O", 0.7324, 0.0437, 0.0595], ["O", 0.8992, 0.8333, 0.1193], ["O", 0.4692, 0.4197, 0.5855], ["O", 0.6183, 0.1388, 0.2676], ["N", 0.4137, 0.5754, 0.0004], ["Ti", 0.0102, 0.4368, 0.5488], ["Ti", 0.9489, 0.2045, 0.7935], ["O", 0.3469, 0.4969, 0.3995], ["O", 0.8331, 0.5094, 0.5774], ["O", 0.4417, 0.2289, 0.7152], ["Ti", 0.8525, 0.7543, 0.7552], ["O", 0.8568, 0.8653, 0.873], ["O", 0.8215, 0.1224, 0.8622], ["O", 0.5101, 0.0773, 0.0148], ["Hf", 0.1605, 0.9818, 0.8359], ["Hf", 0.4531, 0.2316, 0.5223], ["Ti", 0.5025, 0.3867, 0.7526], ["O", 0.2591, 0.1579, 0.0428], ["Ti", 0.0962, 0.2088, 0.077], ["O", 0.8256, 0.2084, 0.3496], ["O", 0.0118, 0.0266, 0.7213], ["Hf", 0.6859, 0.3185, 0.2462], ["O", 0.3187, 0.8184, 0.9632], ["O", 0.5075, 0.8614, 0.5736], ["O", 0.5956, 0.0133, 0.795], ["O", 0.0762, 0.8896, 0.9697], ["O", 0.9861, 0.3164, 0.1788], ["Ti", 0.1683, 0.1598, 0.5759], ["Ti", 0.4842, 0.418, 0.0632], ["O", 0.6489, 0.3057, 0.0634], ["N", 0.09, 0.0388, 0.4884], ["N", 0.4876, 0.7605, 0.8053], ["O", 0.4131, 0.0075, 0.2278], ["O", 0.3266, 0.0504, 0.8503], ["O", 0.1449, 0.6434, 0.9124], ["Hf", 0.2216, 0.3563, 0.3689], ["Ti", 0.7891, 0.5623, 0.4196], ["Hf", 0.0085, 0.1428, 0.3369], ["O", 0.5728, 0.3468, 0.3915], ["O", 0.3223, 0.0648, 0.5642], ["O", 0.5285, 0.8285, 0.0689], ["O", 0.3686, 0.6589, 0.631], ["O", 0.1424, 0.3438, 0.9541], ["N", 0.8699, 0.5948, 0.8226], ["O", 0.0698, 0.4638, 0.7044], ["O", 0.04, 0.7298, 0.275], ["O", 0.1746, 0.1975, 0.2494], ["O", 0.0384, 0.1227, 0.9377], ["Hf", 0.6462, 0.1729, 0.9299], ["Hf", 0.5899, 0.9784, 0.1652], ["Hf", 0.0328, 0.4984, 0.8816], ["Ti", 0.9627, 0.9545, 0.5785], ["O", 0.4637, 0.3139, 0.9228], ["O", 0.9066, 0.3525, 0.8795], ["O", 0.616, 0.5975, 0.4432], ["O", 0.5884, 0.0899, 0.5246], ["N", 0.0711, 0.2852, 0.4617], ["O", 0.1583, 0.526, 0.497], ["Hf", 0.4611, 0.9246, 0.9114], ["Hf", 0.9028, 0.9927, 0.9987], ["O", 0.4145, 0.6667, 0.2667], ["Hf", 0.2263, 0.6536, 0.3304], ["O", 0.9127, 0.9713, 0.3795], ["Ti", 0.6327, 0.9554, 0.6453], ["Ti", 0.3032, 0.4898, 0.6045], ["O", 0.1591, 0.1887, 0.7482], ["O", 0.9991, 0.0769, 0.1565], ["O", 0.8221, 0.7218, 0.3964], ["O", 0.5728, 0.4824, 0.198]]}, "run_times": ["r²SCAN and HSE06 on the channel's crystal in our DFT code (4 atoms): 11 s on 16 vCPUs (Intel Xeon).", "melt, quench and vibrations of the glass with PET-MAD, 6 runs (99 atoms): 1,106 to 1,254 s each on 4 vCPUs (Intel Xeon).", "r²SCAN relaxation of the glass in our DFT code, 6 runs (99 atoms): 275 to 883 s each on 16 vCPUs (AMD EPYC, Intel Xeon).", "levels of the glass in our DFT code, once with HSE06 and twice with dielectric-dependent PBE0, 6 runs (99 atoms): 352 to 771 s each on 16 vCPUs (AMD EPYC).", "melt and quench of the insulator on the channel with PET-MAD, 10 runs (287 atoms): 1,051 to 2,146 s each on 16 vCPUs (AMD EPYC, Intel Xeon).", "r²SCAN relaxation of the stack in our DFT code, 10 runs (377 atoms): 441 to 1,042 s each on 16 vCPUs (AMD EPYC, Intel Xeon)."]}